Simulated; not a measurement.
{"molecule": "Fe(C2H4)(CO)3", "what": "How tricarbonyl(ethylene)iron ionises, takes up an electron and breaks into ions, in the gas", "formula": "C5H4FeO3", "ligands": {"C2H4": "ethylene", "CO": "carbonyl"}, "about": "Each species is calculated as one molecule in vacuum, in its lowest form found. Molecules are chosen to fill series, and some have never been made.", "series": ["The ions of M(C2H4)(CO)3, in the gas", "The ions of Fe(CO)3L (L neutral), in the gas", "Ions by the loss of C2H4 from M(C2H4)(CO)3, in the gas", "Ions by the loss of L from Fe(CO)3L (L neutral), in the gas", "Ions by the loss of CO from M(C2H4)(CO)3, in the gas", "Ions by the loss of CO from Fe(CO)3L (L neutral), in the gas"], "method": {"program": "PySCF 2.15.1, with density fitting. Our own code converges most of its orbitals, by direct minimisation, moves the atoms, and does some of its sums in a faster order.", "structures": "Relaxed in ωB97X-D3(BJ) and def2-TZVP (def2-SVP on C and H past 12 atoms), with core potentials beyond Kr, and with diffuse s and p functions for an anion. Differences of its forces gave the harmonic vibrations. Hirshfeld's charges and spins rest on spherical, spin-restricted Hartree–Fock atoms in their ground configurations, with fractional fillings.", "search": "A neutral's shapes, conformers and spins were searched with the learned potential OrbMol-v2, and then with DFT. Each ion was relaxed in its likely spins, first in def2-SVP, from the neutral's structure, from forms that the potential proposed and, with up to 8 atoms, from stretched and bent ones. It's the lowest form that any start reached, even if its bonds changed. Other isomers weren't searched for, and may lie lower.", "energies": "Differences of single points on those structures, with all electrons and scalar relativity (X2C), in x2c-TZVPPall with diffuse s, p and d functions (on H, x2c-TZVPall with a diffuse s). Each electronic state is the lowest found in ωB97X-D3(BJ), and the other methods start from it. Open shells are unrestricted, and so is a singlet where that was found to lower it. The main method is ωB97M-V, whose VV10 term is added after convergence, and B2GP-PLYP is a double hybrid. Each species has the spin that is lowest in ωB97M-V, unless all three other functionals put another lower. PBE0, and r²SCAN more so, tend to spread a hole or an extra electron too widely, which makes such ions too stable. An anion counts only if it holds its electron, in ωB97M-V and at its own structure, since the energy of one that doesn't depends on the basis.", "shared_terms": "Every method's value includes the same spin–orbit shift, from two-component X2C with Boettger's screening, in a split-valence basis, with 30% exact and 70% non-collinear Slater exchange, whose spin part is scaled where a transition metal's spin would otherwise change. In tests that scaling itself lowered a state by up to 0.14 eV (2% of an ionisation energy), and which states had it isn't recorded. The shift can also miss much of a degenerate level's lowering, which matters most in small radicals of heavy metals. Adiabatic values and thresholds are for 0 K, with the same unscaled zero-point energies. Vertical ones have none. An affinity is positive where the anion lies below the neutral.", "neutrals_whose_search_was_refined_in_PBE0-D3(BJ)_in_dft": ["Fe(C2H4)(CO)3", "Fe(CO)3", "C2H4", "CO"]}, "checks_against_measurements": ["On 24 measured vertical ionisation energies of transition metals' compounds (d⁰ and d¹⁰ halides and oxides, metallocenes and two carbonyls), ωB97M-V is off by a mean of 0.22 eV (2.3%), which passes the limit of 5% that was set beforehand, as do its trends. It had no case like this one, so this counts as unchecked.", "On 23 measured adiabatic ionisation energies of transition metals' compounds (small oxides, carbonyls, Cp compounds and three monofluorides), ωB97M-V is off by a mean of 0.22 eV (2.9%), which passes the limit of 5% that was set beforehand, as do its trends. It had no case like this one, so this counts as unchecked.", "On 36 measured adiabatic electron affinities of transition metals' compounds (mostly oxides and carbonyls, with only two halides), ωB97M-V is off by a mean of 0.20 eV (9.8%), which passes the limit of 12% that was set beforehand, as do its trends. It had no case like this one, so this counts as unchecked.", "On 14 measured vertical detachment energies (two thirds of them of metal halides' closed-shell anions), ωB97M-V is off by a mean of 0.13 eV (2.7%), but that is too few to judge. It gave no value for 1 more. Its mean signed error is -2.0%, and its largest is 0.22 eV. Its differences between related molecules are 17% off, and 5 of the 5 that are clearly not zero have the right sign. The other methods' mean errors are PBE0-D3(BJ) 11.1% on 14, r²SCAN-D4 15.0% on 14, B2GP-PLYP-D3(BJ) 5.4% on 14, CCSD(T) 1.2% on 14.", "On 16 measured thresholds of dissociative ionisation (of halomethanes, three hydrides and three carbonyls), ωB97M-V is off by a mean of 0.25 eV (2.1%), which passes the limit of 3% that was set beforehand, as do its trends. It had no case like this one, so this counts as unchecked.", "Vertical affinities and the other thresholds have no check of their own."], "check_of_the_search": "120 of these molecules, of up to 25 atoms, were drawn at random and calculated again from other starts, with twice the search. Of 63 main-group ones, 59 kept their ionisation energies and adiabatic affinity within 0.05 eV (about 0.5% of an ionisation energy), and in 1 a value changed by over 0.2 eV or only one search found the ion. Of 57 with a transition metal, 54 kept their ionisation energies and adiabatic affinity within 0.05 eV (about 0.5% of an ionisation energy), and in none a value changed by over 0.2 eV or only one search found the ion.", "check_in_a_second_code": "Psi4 1.11 repeated ωB97M-V's single points for 56 small molecules drawn at random, from its own first guess and with no search for the electronic state. Of 99 adiabatic ionisation energies and affinities, 88 agree within 0.02 eV (about 0.2% of an ionisation energy, or 1% of an affinity), and 9 differ by over 0.1 eV. In 8 of those Psi4's total energies are the higher, as they would be if it stopped in a higher state. The median difference is 0.3 meV. ", "doubts": ["Some of these results are doubtful; see the notes after them."], "ionisation": {"vertical_ionisation_energy": {"eV": {"ωB97M-V": 7.29, "PBE0-D3(BJ)": 7.51, "r²SCAN-D4": 7.95, "B2GP-PLYP-D3(BJ)": 7.35}, "agreement": "They agree on its sign, and span 0.66 eV (9% of ωB97M-V's).", "of_which_eV": {"spin–orbit": 0.0}}, "adiabatic_ionisation_energy": {"eV": {"ωB97M-V": 6.47, "PBE0-D3(BJ)": 6.92, "r²SCAN-D4": 7.66, "B2GP-PLYP-D3(BJ)": 6.82}, "agreement": "They agree on its sign, and span 1.19 eV (18% of ωB97M-V's).", "of_which_eV": {"zero-point": -0.04, "spin–orbit": 0.0}}, "the_ion's_relaxation_from_the_neutral's_structure_in_ωB97M-V_eV": -0.78, "the_orbital_that_is_emptied_in_ωB97M-V": {"percent_on": {"Fe 3d": 63, "C 2p": 20, "O 2p": 14}, "rms_radius_Å": 1.5, "without_that_electron_it_is_a": "quartet"}}, "attachment": {"vertical_electron_affinity": {"eV": {"ωB97M-V": 1.15, "PBE0-D3(BJ)": 1.32, "r²SCAN-D4": 1.59, "B2GP-PLYP-D3(BJ)": 0.72}, "agreement": "They agree on its sign, and span 0.87 eV (76% of ωB97M-V's).", "of_which_eV": {"spin–orbit": 0.0}}, "adiabatic_electron_affinity": {"eV": {"ωB97M-V": 1.77, "PBE0-D3(BJ)": 1.98, "r²SCAN-D4": 2.32, "B2GP-PLYP-D3(BJ)": 2.03}, "agreement": "They agree on its sign, and span 0.55 eV (31% of ωB97M-V's).", "of_which_eV": {"zero-point": -0.01, "spin–orbit": 0.0}}, "anion's_vertical_detachment_energy": {"eV": {"ωB97M-V": 2.29, "PBE0-D3(BJ)": 2.56, "r²SCAN-D4": 2.71, "B2GP-PLYP-D3(BJ)": 1.17}, "agreement": "They agree on its sign, and span 1.54 eV (67% of ωB97M-V's).", "of_which_eV": {"spin–orbit": -0.01}}, "the_ion's_relaxation_from_the_neutral's_structure_in_ωB97M-V_eV": -0.63, "the_extra_electron's_orbital_in_the_relaxed_anion_in_ωB97M-V": {"percent_on": {"Fe 3d": 65, "C 2p": 13, "C 2s": 9, "O 2p": 6, "beyond the free atoms' filled and partly filled shells": 5}, "rms_radius_Å": 1.4, "without_that_electron_it_is_a": "singlet"}}, "breaking": {"a_threshold_is": "The least energy that an electron has to bring, for two parts at rest in their lowest forms. An ion can appear later than that, since no barrier or rate of breaking is calculated, and attachment happens only at the molecule's resonances, which aren't calculated either. A negative threshold means that the step gives out energy. To break a bond into neutrals or an ion pair, an electron usually has to excite the molecule first, which can take several eV more than the energy given. Only the breaks that are listed were calculated, and another, such as one within a ligand or the loss of H2 or HX, may need less.", "breaks": [{"parts": [{"species": "Fe(CO)3", "name": "tricarbonyliron", "spins": {"Fe(CO)3": "triplet", "Fe(CO)3⁺": "quartet", "Fe(CO)3⁻": "doublet"}, "in_ωB97M-V_eV": {"adiabatic ionisation energy": 6.62, "adiabatic electron affinity": 1.36}}, {"species": "C2H4", "name": "ethylene", "spins": {"C2H4": "singlet", "C2H4⁺": "doublet"}, "in_ωB97M-V_eV": {"adiabatic ionisation energy": 10.23}, "notes": ["No form of C2H4⁻ was found that holds its electron and lies less than 1 eV above C2H4, in ωB97X-D3(BJ) and without zero-point energy."]}], "thresholds": [{"bond dissociation energy at 0 K": "Fe(C2H4)(CO)3 → Fe(CO)3 + C2H4", "eV": {"ωB97M-V": 1.12, "PBE0-D3(BJ)": 1.18, "r²SCAN-D4": 1.31, "B2GP-PLYP-D3(BJ)": 0.85}, "agreement": "They agree on its sign, and span 0.46 eV (41% of ωB97M-V's).", "of_which_eV": {"zero-point": -0.07, "spin–orbit": 0.0}}, {"dissociative ionisation": "e⁻ + Fe(C2H4)(CO)3 → Fe(CO)3⁺ + C2H4 + 2 e⁻", "eV": {"ωB97M-V": 7.74, "PBE0-D3(BJ)": 8.23, "r²SCAN-D4": 9.15, "B2GP-PLYP-D3(BJ)": 8.16}, "agreement": "They agree on its sign, and span 1.41 eV (18% of ωB97M-V's).", "of_which_eV": {"zero-point": -0.1, "spin–orbit": 0.0}, "dissociation_energy_of_Fe(C2H4)(CO)3⁺_into_these_in_ωB97M-V_eV": 1.27}, {"dissociative ionisation": "e⁻ + Fe(C2H4)(CO)3 → Fe(CO)3 + C2H4⁺ + 2 e⁻", "eV": {"ωB97M-V": 11.35, "PBE0-D3(BJ)": 11.39, "r²SCAN-D4": 11.48, "B2GP-PLYP-D3(BJ)": 11.12}, "agreement": "They agree on its sign, and span 0.36 eV (3% of ωB97M-V's).", "of_which_eV": {"zero-point": -0.13, "spin–orbit": 0.0}, "dissociation_energy_of_Fe(C2H4)(CO)3⁺_into_these_in_ωB97M-V_eV": 4.88}, {"dissociative attachment": "e⁻ + Fe(C2H4)(CO)3 → Fe(CO)3⁻ + C2H4", "eV": {"ωB97M-V": -0.24, "PBE0-D3(BJ)": -0.4, "r²SCAN-D4": -0.6, "B2GP-PLYP-D3(BJ)": -0.64}, "agreement": "They agree on its sign, and span 0.40 eV (167% of ωB97M-V's).", "of_which_eV": {"zero-point": -0.07, "spin–orbit": 0.0}, "dissociation_energy_of_Fe(C2H4)(CO)3⁻_into_these_in_ωB97M-V_eV": 1.53}, {"ion pair": "e⁻ + Fe(C2H4)(CO)3 → Fe(CO)3⁻ + C2H4⁺ + e⁻", "eV": {"ωB97M-V": 10.0, "PBE0-D3(BJ)": 9.81, "r²SCAN-D4": 9.57, "B2GP-PLYP-D3(BJ)": 9.64}, "agreement": "They agree on its sign, and span 0.43 eV (4% of ωB97M-V's).", "of_which_eV": {"zero-point": -0.13, "spin–orbit": 0.0}}]}, {"parts": [{"species": "Fe(C2H4)(CO)2", "name": "dicarbonyl(ethylene)iron", "spins": {"Fe(C2H4)(CO)2": "triplet", "Fe(C2H4)(CO)2⁺": "quartet", "Fe(C2H4)(CO)2⁻": "doublet"}, "in_ωB97M-V_eV": {"adiabatic ionisation energy": 6.42, "adiabatic electron affinity": 1.3}}, {"species": "CO", "name": "carbon monoxide", "spins": {"CO": "singlet", "CO⁺": "doublet"}, "in_ωB97M-V_eV": {"adiabatic ionisation energy": 14.21}, "notes": ["No form of CO⁻ was found that holds its electron and lies less than 1 eV above CO, in ωB97X-D3(BJ) and without zero-point energy."]}], "thresholds": [{"bond dissociation energy at 0 K": "Fe(C2H4)(CO)3 → Fe(C2H4)(CO)2 + CO", "eV": {"ωB97M-V": 0.97, "PBE0-D3(BJ)": 1.18, "r²SCAN-D4": 1.63, "B2GP-PLYP-D3(BJ)": 1.53}, "agreement": "They agree on its sign, and span 0.66 eV (68% of ωB97M-V's).", "of_which_eV": {"zero-point": -0.09, "spin–orbit": 0.0}}, {"dissociative ionisation": "e⁻ + Fe(C2H4)(CO)3 → Fe(C2H4)(CO)2⁺ + CO + 2 e⁻", "eV": {"ωB97M-V": 7.39, "PBE0-D3(BJ)": 7.86, "r²SCAN-D4": 8.77, "B2GP-PLYP-D3(BJ)": 7.84}, "agreement": "They agree on its sign, and span 1.38 eV (19% of ωB97M-V's).", "of_which_eV": {"zero-point": -0.08, "spin–orbit": 0.0}, "dissociation_energy_of_Fe(C2H4)(CO)3⁺_into_these_in_ωB97M-V_eV": 0.92}, {"dissociative ionisation": "e⁻ + Fe(C2H4)(CO)3 → Fe(C2H4)(CO)2 + CO⁺ + 2 e⁻", "eV": {"ωB97M-V": 15.19, "PBE0-D3(BJ)": 15.15, "r²SCAN-D4": 15.47, "B2GP-PLYP-D3(BJ)": 15.56}, "agreement": "They agree on its sign, and span 0.41 eV (3% of ωB97M-V's).", "of_which_eV": {"zero-point": -0.08, "spin–orbit": 0.0}, "dissociation_energy_of_Fe(C2H4)(CO)3⁺_into_these_in_ωB97M-V_eV": 8.72}, {"dissociative attachment": "e⁻ + Fe(C2H4)(CO)3 → Fe(C2H4)(CO)2⁻ + CO", "eV": {"ωB97M-V": -0.32, "PBE0-D3(BJ)": -0.29, "r²SCAN-D4": -0.31, "B2GP-PLYP-D3(BJ)": 0.04}, "agreement": "They leave its sign open, as one is within 0.05 eV of zero, and span 0.36 eV (112% of ωB97M-V's).", "of_which_eV": {"zero-point": -0.1, "spin–orbit": 0.0}, "dissociation_energy_of_Fe(C2H4)(CO)3⁻_into_these_in_ωB97M-V_eV": 1.45}, {"ion pair": "e⁻ + Fe(C2H4)(CO)3 → Fe(C2H4)(CO)2⁻ + CO⁺ + e⁻", "eV": {"ωB97M-V": 13.89, "PBE0-D3(BJ)": 13.69, "r²SCAN-D4": 13.53, "B2GP-PLYP-D3(BJ)": 14.06}, "agreement": "They agree on its sign, and span 0.53 eV (4% of ωB97M-V's).", "of_which_eV": {"zero-point": -0.1, "spin–orbit": 0.0}}]}], "notes": ["In ωB97M-V the lowest dissociative ionisation here is e⁻ + Fe(C2H4)(CO)3 → Fe(C2H4)(CO)2⁺ + CO + 2 e⁻, at 7.39 eV. It's the lowest in the other methods too.", "In ωB97M-V the lowest dissociative attachment here is e⁻ + Fe(C2H4)(CO)3 → Fe(C2H4)(CO)2⁻ + CO, at -0.32 eV. Another is lower in PBE0-D3(BJ), r²SCAN-D4 and B2GP-PLYP-D3(BJ)."]}, "structures": [{"species": "Fe(C2H4)(CO)3", "spin": "triplet", "⟨S²⟩_in_ωB97M-V": 2.06, "spins_relaxed": ["singlet", "triplet"], "electronic_energies_of_other_low_spins_over_this_one_eV": {"singlet": {"ωB97M-V": 0.13, "PBE0-D3(BJ)": 0.21, "r²SCAN-D4": 0.08, "B2GP-PLYP-D3(BJ)": -1.22}}, "in_ωB97X-D3(BJ)": {"parts": [{"part": "Fe", "count": 1, "Hirshfeld_charge_e": 0.01, "Hirshfeld_spin": 1.83}, {"part": "C2H4", "count": 1, "distances_Å": {"Fe–C": [2.117, 2.18]}, "Hirshfeld_charge_e": 0.07, "Hirshfeld_spin": 0.12}, {"part": "CO", "count": 2, "distances_Å": {"Fe–C": 1.868}, "Hirshfeld_charge_e": -0.02, "Hirshfeld_spin": 0.04}, {"part": "CO", "count": 1, "distances_Å": {"Fe–C": 1.839}, "Hirshfeld_charge_e": -0.05, "Hirshfeld_spin": -0.04}], "angles_degrees": {"C–Fe–C": [97, 103], "C–Fe–C2H4": [106, 123, 124]}, "zero_point_energy_eV": 2.104, "atoms_Å": "Fe 0.000 0.000 0.000; C -1.550 -0.806 1.196; C -1.570 -1.513 0.012; H -2.245 0.024 1.364; H -1.048 -1.210 2.081; H -1.077 -2.486 -0.074; H -2.271 -1.257 -0.788; C -0.146 1.821 -0.388; O -0.230 2.928 -0.655; C 0.429 -0.556 -1.699; O 0.721 -0.877 -2.759; C 1.717 -0.133 0.722; O 2.777 -0.228 1.138"}}, {"species": "Fe(C2H4)(CO)3⁺", "spin": "quartet", "⟨S²⟩_in_ωB97M-V": 3.78, "spins_relaxed": ["doublet", "quartet"], "electronic_energies_of_other_low_spins_over_this_one_eV": {"doublet": {"ωB97M-V": 0.28, "PBE0-D3(BJ)": 0.06, "r²SCAN-D4": -0.33, "B2GP-PLYP-D3(BJ)": -0.11}}, "starts_relaxed": {"by the learned potential": 48, "by DFT": 5}, "in_ωB97X-D3(BJ)": {"parts": [{"part": "Fe", "count": 1, "Hirshfeld_charge_e": 0.18, "Hirshfeld_spin": 2.77}, {"part": "C2H4", "count": 1, "distances_Å": {"Fe–C": [2.296, 2.296]}, "Hirshfeld_charge_e": 0.26, "Hirshfeld_spin": 0.07}, {"part": "CO", "count": 2, "distances_Å": {"Fe–C": 2.019}, "Hirshfeld_charge_e": 0.18, "Hirshfeld_spin": 0.05}, {"part": "CO", "count": 1, "distances_Å": {"Fe–C": 2.059}, "Hirshfeld_charge_e": 0.2, "Hirshfeld_spin": 0.07}], "angles_degrees": {"C–Fe–C": [108, 109], "C–Fe–C2H4": [109, 113]}, "zero_point_energy_eV": 2.064, "atoms_Å": "Fe 0.000 0.000 0.000; C -2.147 -0.498 0.644; C -1.659 -1.587 -0.005; H -2.822 0.204 0.144; H -2.013 -0.369 1.725; H -1.112 -2.374 0.529; H -1.929 -1.795 -1.046; C -0.356 1.982 -0.152; O -0.565 3.083 -0.226; C 0.813 -0.648 -1.731; O 1.257 -1.023 -2.692; C 1.363 -0.301 1.513; O 2.098 -0.473 2.344"}}, {"species": "Fe(C2H4)(CO)3⁻", "spin": "doublet", "⟨S²⟩_in_ωB97M-V": 0.79, "spins_relaxed": ["doublet", "quartet"], "starts_relaxed": {"by the learned potential": 28, "by DFT": 3}, "in_ωB97X-D3(BJ)": {"parts": [{"part": "Fe", "count": 1, "Hirshfeld_charge_e": -0.09, "Hirshfeld_spin": 1.0}, {"part": "C2H4", "count": 1, "distances_Å": {"Fe–C": [2.029, 2.029]}, "Hirshfeld_charge_e": -0.3, "Hirshfeld_spin": -0.01}, {"part": "CO", "count": 1, "distances_Å": {"Fe–C": 1.795}, "Hirshfeld_charge_e": -0.18, "Hirshfeld_spin": -0.01}, {"part": "CO", "count": 2, "distances_Å": {"Fe–C": 1.771}, "Hirshfeld_charge_e": -0.22, "Hirshfeld_spin": 0.01}], "angles_degrees": {"C–Fe–C": [99, 108], "C–Fe–C2H4": [106, 119, 120]}, "zero_point_energy_eV": 2.112, "atoms_Å": "Fe 0.000 0.000 0.000; C -1.330 -0.596 1.412; C -1.773 -0.982 0.107; H -1.821 0.232 1.936; H -0.920 -1.358 2.088; H -1.696 -2.034 -0.197; H -2.604 -0.449 -0.370; C -0.431 1.704 -0.364; O -0.751 2.799 -0.584; C 0.538 -0.511 -1.608; O 0.872 -0.827 -2.677; C 1.429 0.272 1.010; O 2.357 0.478 1.682"}}], "notes_on_the_results": {"doubts": ["ωB97M-V lies 0.45 eV outside the other functionals' range for e⁻ + Fe(C2H4)(CO)3 → Fe(C2H4)(CO)2⁺ + CO + 2 e⁻ (and over 0.3 eV for the adiabatic ionisation energy and 1 more threshold), so the main value is unsure. In smaller compounds of transition metals where it did so, CCSD(T) usually lay towards the others.", "The double hybrid lies 1.12 eV outside the other functionals' range for the anion's vertical detachment energy. Either side may be wrong, as where one determinant describes a species badly.", "The methods disagree on the spin of Fe(C2H4)(CO)3: the singlet is lower in B2GP-PLYP-D3(BJ), by up to 1.22 eV. The relaxed Fe(C2H4)(CO)3 is taken as the triplet in every method.", "In the reference determinant of B2GP-PLYP-D3(BJ), Fe(C2H4)(CO)3 is a mixture of spins (⟨S²⟩ is 2.67, against 2.00 for a pure triplet), which makes B2GP-PLYP-D3(BJ) less sure.", "The methods disagree on the spin of Fe(C2H4)(CO)3⁺: the doublet is lower in r²SCAN-D4 and B2GP-PLYP-D3(BJ), by up to 0.33 eV. The relaxed Fe(C2H4)(CO)3⁺ is taken as the quartet in every method.", "In the reference determinant of B2GP-PLYP-D3(BJ), Fe(C2H4)(CO)3⁻ is a mixture of spins (⟨S²⟩ is 1.91, against 0.75 for a pure doublet), which makes B2GP-PLYP-D3(BJ) less sure.", "In the reference determinant of B2GP-PLYP-D3(BJ), Fe(CO)3 is a mixture of spins (⟨S²⟩ is 2.40, against 2.00 for a pure triplet), which makes B2GP-PLYP-D3(BJ) less sure.", "The methods disagree on the spin of Fe(CO)3⁻: the quartet is lower in B2GP-PLYP-D3(BJ), by up to 0.21 eV. The relaxed Fe(CO)3⁻ is taken as the doublet in every method.", "In the reference determinant of B2GP-PLYP-D3(BJ), Fe(CO)3⁻ is a mixture of spins (⟨S²⟩ is 1.69, against 0.75 for a pure doublet), which makes B2GP-PLYP-D3(BJ) less sure.", "In the reference determinant of B2GP-PLYP-D3(BJ), Fe(C2H4)(CO)2 is a mixture of spins (⟨S²⟩ is 2.75, against 2.00 for a pure triplet), which makes B2GP-PLYP-D3(BJ) less sure.", "In ωB97M-V, Fe(C2H4)(CO)2⁻ is a mixture of spins (⟨S²⟩ is 0.97, against 0.75 for a pure doublet), and no energy is corrected for that.", "In ωB97M-V, Fe(C2H4)(CO)3⁻ at the neutral's structure is a mixture of spins (⟨S²⟩ is 1.00, against 0.75 for a pure doublet), and no energy is corrected for that.", "In B2GP-PLYP-D3(BJ) the adiabatic affinity is above the vertical detachment energy, by up to 0.86 eV in electronic energy, which a method's own lowest structures and states couldn't give. These are single points on ωB97X-D3(BJ)'s, so at least one of the two values is poor there."]}, "run_times": ["ωB97X-D3(BJ) relaxations of a neutral species, with its vibrations, and its single points in four functionals and with spin–orbit coupling, and its ions at that structure, its Hartree–Fock orbitals and its dipole in small fields, in PySCF, 3 runs (7 to 13 atoms): 1,096 to 2,003 s each on 8 vCPUs (AMD EPYC).", "search over the ions' shapes, conformers and spins, with the learned potential OrbMol-v2, 4 runs (6 to 13 atoms): 25 to 105 s each on 4 vCPUs (AMD EPYC).", "ωB97X-D3(BJ) relaxations of a cation, with its vibrations, and its single points in four functionals and with spin–orbit coupling, in PySCF, 3 runs (7 to 13 atoms): 1,305 to 1,657 s each on 8 vCPUs (AMD EPYC).", "ωB97X-D3(BJ) relaxations of an anion, with its vibrations, and its single points in four functionals and with spin–orbit coupling, in PySCF, 3 runs (7 to 13 atoms): 1,732 to 3,032 s each on 8 vCPUs (AMD EPYC).", "ωB97X-D3(BJ) relaxations of a neutral species, with its vibrations, and its single points in four functionals and with spin–orbit coupling, and its ions at that structure, its Hartree–Fock orbitals and its dipole in small fields, in PySCF, 2 runs (2 to 6 atoms): 21 to 58 s each on 4 vCPUs (AMD EPYC).", "ωB97X-D3(BJ) relaxations of a cation, with its vibrations, and its single points in four functionals and with spin–orbit coupling, in PySCF, 2 runs (2 to 6 atoms): 26 to 63 s each on 4 vCPUs (AMD EPYC).", "ωB97X-D3(BJ) relaxations of an anion, in PySCF, 2 runs (2 to 6 atoms): 14 to 246 s each on 4 vCPUs (AMD EPYC, Intel Xeon).", "search over shapes, conformers and spins, with the learned potential OrbMol-v2 (11 atoms): 49 s on 4 vCPUs (AMD EPYC)."]}